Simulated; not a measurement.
{"formula": "CaGa2Se2S2", "space_group": "Cccm", "property": "band gap under pressure", "method": {"name": "r²SCAN, from cells of slightly less and more volume with the shape and atoms relaxed, at 0 K", "program": "dft", "known_error": "In our tests of r²SCAN on nine mostly stiff crystals without moments, the gap's dE/d ln V was on average 1.0 eV from the measured one and its dE/dP 7 meV per GPa, though a soft crystal's error per GPa can be many times that."}, "notes": ["The remaining notes are on the crystal's structure and ground state.", "The gap in r²SCAN is typically 20 to 30% too narrow, by our tests."], "caution": "Some of these results are doubtful; see the notes after them.", "values": {"gap_slope_with_pressure_meV_per_GPa": -7.7, "gap_slope_with_log_volume_eV": 0.29, "least_direct_gap_slope_with_log_volume_eV": -0.01, "hydrostatic_bulk_modulus_GPa": 37.6}, "structure": {"cell": {"a": 6.151, "b": 10.513, "c": 10.366}, "sites": [["Ca", "4a", 0, 0, 0.25], ["Ga", "8l", 0.0088, 0.2627, 0], ["Se", "8l", 0.2326, 0.9226, 0], ["S", "8k", 0.25, 0.25, 0.168]], "relaxed_in": "r²SCAN", "starting_structure": "a calculated one, made by putting other elements into a structure from the Materials Project or the Crystallography Open Database and relaxing it with the learned potential PET-OMat"}, "ground_state": {"method": "r²SCAN", "program": "dft", "energy_above_hull_meV_per_atom": 27, "band_gap_eV": 2.51, "magnetic_order": "none"}, "notes_on_the_results": {"notes": ["With 2% less and more volume (steps of 0.02 in ln V), and the shape and atoms relaxed, the pressure changes by +0.79 and −0.72 GPa, which is a bulk modulus of 37.6 GPa. Each 1% of volume changes a by 0.18%, b by 0.43% and c by 0.39%.", "The r²SCAN gap changes by −5 meV when squeezed and by +6 meV when stretched, so dE/d ln V is 0.29 eV and dE/dP is −7.7 meV per GPa.", "The least direct gap changes by +1 meV when squeezed and by +1 meV when stretched, so its dE/d ln V is −0.01 eV and its dE/dP is 0.2 meV per GPa. The two sides differ, so that slope is rough.", "A slope of under 1 eV in the volume is within the method's error, so even its sign is unsure."]}, "run_times": {"this_property": ["r²SCAN relaxation in a fixed cell, 6 runs (14 atoms, 108 k-points): from 9 s (1 step) to 17 s (4 steps) on 16 vCPUs (AMD EPYC), summing to 79 s.", "r²SCAN single point with band energies, 3 runs (14 atoms, 32 k-points, bands at 53 k-points): 11 to 14 s each on 16 vCPUs (AMD EPYC), summing to 37 s.", "Together these used 31 vCPU-minutes."]}}